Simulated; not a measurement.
{"formula": "C7H8S3", "space_group": "P2_12_12_1", "property": "relaxed structure and formation energy", "method": {"name": "r²SCAN+rVV10", "program": "dft", "known_error": "On molecular and organic crystals with hydrogen in our tests, none with a Hubbard U, it put 14 formation energies 0.1 eV per atom below their measured enthalpies, and made volumes 5% too small, on average. Its competing phases and elements may have used any of our builds. Put on one zero, their energies agreed within 0.13 meV per atom in nine of ten, but about one magnetic run in fifty ended in another state."}, "notes": ["The hull is built from a list of measured and predicted phases of these elements, in the same method. Most of those were relaxed by a learned potential and then loosely by DFT, which in a few left the potential's cell as it was.", "The formation energy leaves out zero-point energy, which matters with so much hydrogen.", "The cohesive energy is relative to free atoms, and not to free molecules.", "An organic compound can lie far above the hull and still keep, since its bonds change only over high barriers.", "The groups are judged by their atoms' distances, and leave out bonds to metals.", "A label such as C1 counts that element's sites, in the structure's order.", "The formation energy is relative to graphite, H₂ molecules and orthorhombic S₈.", "Our list of phases has no other structure of this formula, so none was compared.", "In a crystal of molecules, the gap in r²SCAN+rVV10 was typically 35 to 45% narrower than by G₀W₀ in our tests."], "structure": {"cell": {"a": 7.995, "b": 8.131, "c": 12.256}, "sites": [["C", "4a", 0.0267, 0.1947, 0.2573], ["C", "4a", 0.0996, 0.4988, 0.8165], ["C", "4a", 0.1462, 0.0886, 0.0736], ["C", "4a", 0.1571, 0.2099, 0.1677], ["C", "4a", 0.1958, 0.5281, 0.4511], ["C", "4a", 0.2113, 0.5998, 0.992], ["C", "4a", 0.2386, 0.4132, 0.8494], ["H", "4a", 0.0199, 0.0702, 0.2906], ["H", "4a", 0.0291, 0.4837, 0.7419], ["H", "4a", 0.0607, 0.2765, 0.3246], ["H", "4a", 0.1455, 0.9613, 0.1022], ["H", "4a", 0.156, 0.3353, 0.1355], ["H", "4a", 0.2202, 0.8079, 0.706], ["H", "4a", 0.232, 0.6661, 0.0673], ["H", "4a", 0.2437, 0.8966, 0.5215], ["S", "4a", 0.0264, 0.6148, 0.5214], ["S", "4a", 0.0457, 0.6466, 0.9093], ["S", "4a", 0.1854, 0.7585, 0.2789]], "relaxed_in": "r²SCAN+rVV10", "before_relaxation": {"source": "a measured one from the Crystallography Open Database", "space_group": "P2_12_12_1", "cell": {"a": 8.012, "b": 8.341, "c": 12.287}, "sites": [["C", "4a", 0.0289, 0.1918, 0.2556], ["C", "4a", 0.1051, 0.4981, 0.8162], ["C", "4a", 0.1488, 0.0864, 0.0732], ["C", "4a", 0.1585, 0.2071, 0.166], ["C", "4a", 0.1917, 0.5259, 0.4506], ["C", "4a", 0.2179, 0.6002, 0.9893], ["C", "4a", 0.2416, 0.4145, 0.85], ["H", "4a", 0.025, 0.0784, 0.2792], ["H", "4a", 0.046, 0.4768, 0.7508], ["H", "4a", 0.0662, 0.2564, 0.3186], ["H", "4a", 0.1413, 0.9776, 0.1051], ["H", "4a", 0.1494, 0.316, 0.1345], ["H", "4a", 0.2296, 0.8016, 0.6996], ["H", "4a", 0.2434, 0.656, 0.0546], ["H", "4a", 0.2455, 0.9082, 0.5316], ["S", "4a", 0.023, 0.611, 0.5216], ["S", "4a", 0.0532, 0.6463, 0.9064], ["S", "4a", 0.1825, 0.7543, 0.2805]]}}, "values": {"formation_energy_eV_per_atom": 0.002, "energy_above_hull_meV_per_atom": 146, "cohesive_energy_eV_per_atom": 4.55, "band_gap_eV": 3.57, "gap_is_direct": false, "least_direct_gap_eV": 3.58, "density_g_per_cm3": 1.57, "volume_Å3_per_atom": 11.07, "magnetic_order": "none", "covalent_groups_of_non_metals_per_formula_unit": {"C7H8S3": 1}, "dimensions_of_bonding": 0, "is_polar": false, "nearest_neighbours_Å": {"C–H": 1.08, "C–C": 1.37, "C–S": 1.71}, "neighbours": {"C1 and C3": "2 H at 1.09 Å (107° apart), 1 C at 1.52 Å and 1 S at 1.82 to 1.83 Å (C–C–S 116 to 117°)", "C2 and C6": "1 H at 1.08 Å, 1 C at 1.37 Å and 1 S at 1.71 Å (C–C–S 111 to 112°)", "C4": "2 H at 1.09 and 1.10 Å (107° apart) and 2 C at 1.52 Å (C–C–C 117°)", "C5 and C7": "2 C at 1.37 to 1.43 Å (112° apart) and 1 S at 1.75 Å", "H1, H2, H3, H4, H5, H6, H7 and H8": "1 C at 1.08 to 1.10 Å", "S1, S2 and S3": "2 C at 1.71 to 1.83 Å (92 to 103° apart)"}, "lowest_mixture_of_other_formulas": [{"formula": "CH4", "space_group": "I-43m", "share_of_atoms": 0.556, "formation_energy_eV_per_atom": -0.258, "structure_is_from": "the Materials Project"}, {"formula": "C", "share_of_atoms": 0.278}, {"formula": "S", "share_of_atoms": 0.167}], "energy_above_that_mixture_meV_per_atom": 146}, "measured": ["Measured at 120 K: a = 8.012 Å, b = 8.341 Å and c = 12.287 Å (Crystal Structure Report Archive 1003, 2004; COD 1519729). The relaxed volume is 3.0% smaller. In the measured cell, the relaxed fractional coordinates put every atom but H within 0.07 Å of its measured place, and every H within 0.20 Å. A measured place of H is often rough, above all where it was found with X-rays, which hardly see H and put it too near the atom that it is bonded to."], "notes_on_the_results": {"notes": ["DFT reaches this structure both by itself and after a learned potential has taken the relaxation's first steps. No distortion of lower symmetry was looked for, except any that an order of spins or orbitals brings, so the crystal may be unstable against one.", "The strongest bonds, judged by their lengths, form separate C₇H₈S₃ groups, and the shortest contact between those is H–H at 2.40 Å. Between atoms other than H it is C–S at 3.41 Å.", "No moments survive from a start with parallel spins.", "The band gap is indirect, from a point near k = (0.26, 0, 0) to Γ. At their nearest, the two edges' k-points lie 0.20 Å⁻¹ apart. The least direct gap lies at Γ. Here k is in the reciprocal axes of the conventional cell."]}, "run_times": {"relaxation_and_ground_state": ["The learned potential PET-MAD, first guess at the structure, which DFT may not use (72 atoms): 46 s on 4 vCPUs (AMD EPYC).", "r²SCAN+rVV10 single point, 2 runs (72 atoms, 18 k-points, spin-polarised): 28 to 32 s each on 16 vCPUs (AMD EPYC).", "r²SCAN+rVV10 relaxation, 5 runs (72 atoms): from 13 s (18 k-points, 2 steps) to 70 s (18 k-points, 13 steps) on 16 vCPUs (AMD EPYC), summing to 2.5 min.", "r²SCAN+rVV10 single point with band energies, 2 runs (72 atoms, 18 k-points): 21 s (bands at 11 k-points) and 2.2 min (bands at 48 k-points) on 16 vCPUs.", "Together these used 1.7 vCPU-hours."]}}